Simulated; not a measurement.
{"formula": "CuZrI6", "space_group": "C2", "property": "magnetic ground state among collinear orders", "method": {"name": "r²SCAN+U+rVV10 (U = 3 eV on Cu)", "program": "dft", "known_error": "It can choose the wrong order, or give one to a crystal that really has none, and on three antiferromagnets of divalent Cu in our tests, r²SCAN with a U made the strongest coupling 1.3 to 1.9 times the measured one. Its competing phases and elements may have used any of our builds. Put on one zero, their energies agreed within 0.13 meV per atom in nine of ten, but about one magnetic run in fifty ended in another state."}, "notes": ["The moments are spins alone, and a site's is that within a sphere whose radius is about 0.4 of its atom's shortest bond.", "A label such as I1 counts that element's sites, in the structure's order.", "The values with spin–orbit coupling rest on a further run, with no atom moved and the spins started along c. All the others leave it out.", "The ground state's band edges weren't searched for again with spin–orbit coupling, so its gap with that may be too wide. The ground state's two gaps alone don't show whether spin–orbit coupling has inverted the bands.", "With spin–orbit coupling a gap in r²SCAN+U+rVV10 is usually too narrow, unless the bands are inverted, so it needn't be nearer the real one than the gap without."], "caution": "Some of these results are doubtful; see the notes after them.", "structure": {"cell": {"a": 7.153, "b": 12.649, "c": 6.882, "beta": 100.78}, "sites": [["Cu", "2a", 0, 0, 0], ["Zr", "2b", 0, 0.1046, 0.5], ["I", "4c", 0.1987, 0.9313, 0.7513], ["I", "4c", 0.2233, 0.2508, 0.7307], ["I", "4c", 0.2209, 0.5821, 0.7492]], "relaxed_in": "r²SCAN+U+rVV10 (U = 3 eV on Cu)", "starting_structure": "a calculated one, made by putting other elements into a structure from the Materials Project or the Crystallography Open Database and relaxing it with the learned potential PET-OMat"}, "values": {"magnetic_order": "antiferromagnetic", "kind_of_order_is_decided_in_this_method": true, "net_moment_μB_per_formula_unit": 0.0, "site_moments_μB": {"Cu": [0.28, -0.28], "I1": [0.08, -0.08], "I3": [0.08, -0.08]}, "with_spin_orbit": {"sizes_of_spin_moments_μB": {"Cu": 0.24}}, "without_it_on_the_same_k_points": {"sizes_of_spin_moments_μB": {"Cu": 0.28}}, "list_of_orders": [{"order": "the ground state's order (spins opposed in none of the Cu–Cu pairs at 6.88 Å, none at 7.15 Å and all at 7.28 Å)", "energy_meV_per_magnetic_atom": -3.2}, {"order": "spins opposed in all of the Cu–Cu pairs at 6.88 Å, none at 7.15 Å and all at 7.28 Å", "energy_meV_per_magnetic_atom": -1.2}, {"order": "spins opposed in none of the Cu–Cu pairs at 6.88 Å, all at 7.15 Å and half at 7.28 Å", "energy_meV_per_magnetic_atom": -1.1}, {"order": "spins opposed in all of the Cu–Cu pairs at 6.88 Å, all at 7.15 Å and half at 7.28 Å", "energy_meV_per_magnetic_atom": -0.2}, {"order": "parallel spins", "energy_meV_per_magnetic_atom": 0}]}, "ground_state": {"method": "r²SCAN+U+rVV10", "program": "dft", "energy_above_hull_meV_per_atom": 51}, "notes_on_the_results": {"notes": ["By their coarse meshes of k-points, the list's energies can be several meV off.", "Spins are parallel out to 7.15 Å, and opposed in all of the Cu–Cu pairs at 7.27 Å and in none at 8.95 Å. The spins form alternating (010) layers, 6.3 Å apart. With its spins parallel, the net moment is 1.00 μB per formula unit, which counts the spin outside the spheres too.", "This is the lowest state found from 11 collinear starts. The list's distances and energies, per Cu, are from rougher runs with fewer k-points, on the structure relaxed from parallel spins. With the two compared states relaxed and with the full k-points, this state lies 3.0 meV per Cu below parallel spins. The list leaves out further states, from +1.1 up.", "The electrons with a U may settle in several states, and this is the lowest that a search found in this cell.", "Where a spin is spread over several atoms, as here, the gap in r²SCAN+U+rVV10 was mostly from a tenth to nearly all of HSE06's in our tests."]}}